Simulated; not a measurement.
{"material": "amorphous Ge₃₂Se₆₈", "family": "infrared chalcogenide glasses", "design": {"base": "Se", "second": "Ge", "second_percent": 32, "third": null, "third_percent": 0, "fourth": null, "fourth_percent": 0}, "nominal_atomic_percent": {"Ge": 32.0, "Se": 68.0}, "method": "One cell of this glass, which learned potentials quenched from the melt and DFT then relaxed. One cell's values scatter about the glass's. The melts were cooled under a load, which was chosen to bring six trial glasses near their measured densities. So fast a quench leaves more disorder than a real glass has, and the composition may really crystallise or unmix. VASP then calculated the cells in r²SCAN+rVV10 at one k-point, without spin. A cell counts as relaxed if no force is over 0.15 eV/Å. A learned potential proposes how the ions follow a strain or a field, and directions in which it slides are pinned. That can leave one cell's modulus a fifth too high. The moduli are Voigt's averages, an upper bound. Neighbours are counted within 0.4 Å of the sum of their covalent radii but not across four-membered rings, and their means are over the atoms. The mean bond length averages each kind of bond's median. The formation energy is from the elements' crystals and molecules, whose runs had their own cutoff and k-meshes, with no correction. The electrons' responses are plain r²SCAN's. The spectrum is of independent electrons on a finer mesh, with the empty bands raised by HSE06's shift. Tauc's line is fitted where α is 100,000 to 400,000 per cm. The index is at 1550 nm, from that spectrum alone. The index leaves out the defects' absorption, below the Tauc gap or under 0.25 eV in r²SCAN. A nearly gapless cell's index can be a fifth from the others'.", "check_against_measurements": {"summary": "Against measurements on chalcogenide films and glasses, this method's mean error, and its root-mean-square error in a change, were: density 3% low and 4% (32 cases, and 1 with no value); Young's modulus 14% low and 20% (32 cases); index 7% high and 11% (18 cases); dielectric constant κ 4% high and 24% (8 cases, and 2 with no value); Tauc gap 22% low and 29% (27 cases). Over amorphous materials of all sorts, they were 1% high and 2% for 50 bond lengths, and 1% high and 13% for 53 coordination numbers. Between like materials the Tauc gap did no better than predicting no change. There were too few cases to judge dielectric constant κ. No formation energy or thermal conductivity was compared.", "properties": {"density": {"bar": "met", "least_change_taken_as_resolved": "10%"}, "Young's modulus": {"bar": "missed, with an error in a change of 20%, against a bar of 13% and 44% for predicting no change", "least_change_taken_as_resolved": "22%"}, "refractive index": {"bar": "missed, with an error in a change of 11%, against a bar of 3.5% and 22% for predicting no change", "least_change_taken_as_resolved": "13%"}, "mean bond length": {"bar": "missed, with an error in a change of 2.7% among films, against a bar of 2% and 22% for predicting no change", "least_change_taken_as_resolved": "4%"}, "mean coordination number": {"bar": "missed, with an error in a change of 13% (15% among films), against a bar of 10% and 69% for predicting no change", "least_change_taken_as_resolved": "17%"}}, "failed": {"Tauc gap, between like materials": "an error in a change of 29%, against a bar of 9% and 24% for predicting no change"}}, "atoms_in_the_cell": {"Ge": 32, "Se": 68}, "density_g_per_cm3": 4.169, "youngs_modulus_gpa": 17.364, "mean_coordination": 2.64, "mean_bond_length_angstrom": 2.379, "formation_energy_ev_per_atom": -0.193, "static_dielectric_constant": 8.682, "refractive_index": 2.481, "tauc_gap_ev": 1.596, "bulk_modulus_gpa": 12.937, "shear_modulus_gpa": 6.803, "electronic_dielectric_constant": 6.057, "hse06_gap_between_levels_at_gamma_ev": 1.587, "failures": [], "structure_from_the_learned_potential": {"cubic_cell_side_angstrom": 14.485, "positions_angstrom": {"Ge": [[7.979, 8.296, 0.898], [3.059, 11.441, 1.979], [14.248, 6.38, 3.643], [2.482, 12.864, 8.703], [0.573, 4.175, 11.887], [5.153, 5.773, 0.541], [11.982, 2.188, 6.139], [1.074, 7.054, 10.941], [7.952, 4.437, 10.204], [8.095, 11.126, 7.667], [5.144, 4.332, 6.023], [11.61, 7.722, 1.534], [8.285, 9.982, 4.395], [1.845, 9.849, 8.784], [4.025, 13.333, 11.951], [10.048, 6.39, 12.783], [6.732, 11.228, 10.916], [4.628, 8.788, 0.394], [0.928, 14.008, 3.777], [5.373, 3.532, 2.411], [1.422, 7.665, 5.931], [0.906, 0.783, 12.986], [8.76, 14.124, 11.939], [4.625, 0.997, 4.85], [13.351, 0.997, 3.675], [8.837, 3.878, 6.794], [11.855, 8.189, 11.048], [14.044, 3.33, 0.843], [11.875, 13.656, 13.686], [5.572, 12.209, 3.592], [10.148, 1.562, 9.199], [11.975, 10.739, 0.422]], "Se": [[3.796, 7.675, 6.184], [13.49, 8.908, 0.676], [0.903, 11.647, 10.002], [1.232, 1.628, 0.675], [0.169, 5.214, 9.757], [4.846, 2.16, 6.912], [9.98, 12.098, 6.67], [6.828, 12.586, 8.964], [13.109, 3.933, 13.219], [0.118, 8.913, 7.492], [0.845, 12.195, 2.246], [11.843, 11.497, 12.686], [4.504, 11.014, 11.639], [14.171, 2.514, 5.329], [12.351, 1.971, 8.463], [2.489, 1.333, 3.797], [6.722, 9.917, 6.207], [10.471, 10.179, 5.404], [6.909, 1.149, 11.683], [2.005, 13.166, 13.181], [7.268, 8.926, 10.464], [9.184, 5.495, 8.47], [4.046, 3.685, 0.411], [5.479, 0.177, 13.265], [8.152, 11.948, 12.636], [10.255, 8.752, 12.707], [10.691, 5.776, 0.532], [10.239, 13.84, 10.092], [6.47, 10.217, 0.628], [14.084, 8.877, 11.477], [8.497, 1.623, 7.502], [12.238, 2.29, 1.958], [7.88, 5.61, 12.312], [7.924, 12.03, 3.239], [1.772, 2.204, 11.304], [11.237, 9.638, 9.234], [5.799, 3.882, 9.774], [13.205, 0.419, 12.175], [1.924, 5.887, 12.818], [0.69, 5.261, 1.758], [0.94, 8.449, 3.733], [10.765, 4.074, 5.431], [10.144, 9.671, 1.645], [2.952, 8.162, 10.052], [11.417, 0.246, 4.868], [0.391, 5.535, 5.776], [4.158, 10.303, 3.757], [7.99, 7.899, 3.381], [12.276, 12.899, 1.433], [7.321, 4.692, 5.186], [5.252, 13.372, 5.651], [4.391, 5.905, 7.668], [9.86, 0.374, 13.915], [11.542, 5.858, 10.994], [5.131, 7.227, 13.149], [6.269, 1.495, 3.176], [3.511, 11.026, 7.601], [3.868, 4.491, 4.009], [3.925, 14.388, 9.835], [2.663, 10.084, 0.075], [4.196, 7.248, 2.122], [0.521, 12.91, 5.834], [11.899, 6.822, 3.7], [4.546, 13.267, 1.735], [1.441, 14.479, 7.318], [8.944, 9.035, 8.795], [9.578, 2.856, 11.076], [7.134, 4.933, 1.605]]}}, "structure_relaxed_by_dft": {"cubic_cell_side_angstrom": 14.525, "positions_angstrom": {"Ge": [[8.004, 8.363, 0.892], [3.073, 11.457, 1.989], [14.322, 6.387, 3.642], [2.511, 12.903, 8.694], [0.571, 4.223, 11.975], [5.19, 5.803, 0.565], [12.024, 2.164, 6.12], [1.044, 7.115, 11.006], [7.965, 4.408, 10.191], [8.104, 11.191, 7.684], [5.172, 4.354, 6.087], [11.632, 7.726, 1.54], [8.261, 10.036, 4.414], [1.853, 9.875, 8.809], [4.03, 13.388, 11.974], [10.0, 6.38, 12.823], [6.74, 11.3, 10.936], [4.687, 8.846, 0.417], [0.986, 14.036, 3.733], [5.39, 3.554, 2.456], [1.476, 7.691, 5.926], [0.922, 0.785, 13.017], [8.795, 14.177, 11.94], [4.604, 1.03, 4.883], [13.439, 0.965, 3.668], [8.862, 3.852, 6.804], [11.834, 8.184, 11.097], [14.095, 3.314, 0.858], [11.915, 13.691, 13.715], [5.549, 12.27, 3.655], [10.185, 1.519, 9.2], [12.007, 10.737, 0.374]], "Se": [[3.832, 7.72, 6.271], [13.497, 8.873, 0.619], [0.901, 11.708, 9.979], [1.256, 1.63, 0.67], [0.145, 5.252, 9.844], [4.863, 2.168, 6.956], [10.01, 12.136, 6.701], [6.815, 12.65, 8.982], [13.145, 3.983, 13.309], [0.15, 8.889, 7.515], [0.844, 12.183, 2.237], [11.875, 11.535, 12.687], [4.515, 11.061, 11.673], [14.221, 2.507, 5.327], [12.386, 1.91, 8.438], [2.495, 1.364, 3.76], [6.706, 9.964, 6.241], [10.437, 10.212, 5.418], [6.933, 1.153, 11.708], [2.038, 13.22, 13.257], [7.253, 8.991, 10.445], [9.218, 5.475, 8.477], [4.034, 3.733, 0.467], [5.496, 0.181, 13.276], [8.169, 12.01, 12.652], [10.186, 8.743, 12.71], [10.63, 5.806, 0.551], [10.277, 13.839, 10.093], [6.507, 10.301, 0.64], [14.057, 8.946, 11.441], [8.522, 1.592, 7.505], [12.299, 2.243, 1.963], [7.858, 5.557, 12.31], [7.907, 12.102, 3.307], [1.769, 2.255, 11.357], [11.213, 9.688, 9.321], [5.791, 3.898, 9.745], [13.257, 0.428, 12.21], [1.893, 5.976, 12.9], [0.753, 5.199, 1.813], [0.956, 8.474, 3.722], [10.792, 4.057, 5.447], [10.193, 9.704, 1.662], [2.932, 8.231, 10.155], [11.469, 0.227, 4.824], [0.446, 5.56, 5.784], [4.168, 10.334, 3.791], [8.051, 7.948, 3.382], [12.284, 12.892, 1.411], [7.345, 4.672, 5.209], [5.227, 13.439, 5.704], [4.475, 5.925, 7.752], [9.892, 0.365, 13.924], [11.52, 5.853, 11.054], [5.213, 7.276, 13.22], [6.261, 1.497, 3.21], [3.526, 11.035, 7.61], [3.891, 4.514, 4.069], [3.904, 14.45, 9.86], [2.697, 10.099, 0.081], [4.295, 7.306, 2.168], [0.674, 12.899, 5.774], [11.961, 6.807, 3.696], [4.534, 13.312, 1.782], [1.496, 14.514, 7.277], [8.948, 9.067, 8.802], [9.589, 2.824, 11.065], [7.174, 4.903, 1.595]]}}, "run_times": ["melt and quench on a learned NEP in LAMMPS, and an anneal on PET-MAD-S 1.6, 6 runs (100 atoms): 703 to 922 s each on 4 vCPUs (Intel Xeon).", "r²SCAN+rVV10 relaxation in VASP, 6 runs (100 atoms): 355 to 1,779 s each on 16 vCPUs (AMD EPYC, Intel Xeon).", "r²SCAN response to a field in VASP, 4 runs (100 atoms): 1,090 to 2,233 s each on 16 vCPUs (AMD EPYC, Intel Xeon).", "r²SCAN+rVV10 force constants in VASP, 4 runs (100 atoms): 424 to 701 s each on 16 vCPUs (AMD EPYC, Intel Xeon).", "r²SCAN+rVV10 elastic constants in VASP, 6 runs (100 atoms): 598 to 1,187 s each on 16 vCPUs (AMD EPYC, Intel Xeon).", "HSE06 levels in VASP, 4 runs (100 atoms): 159 to 283 s each on 16 vCPUs (AMD EPYC, Intel Xeon).", "r²SCAN optical spectrum in VASP, 4 runs (100 atoms): 436 to 588 s each on 16 vCPUs (AMD EPYC, Intel Xeon)."]}